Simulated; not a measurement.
{"formula": "HgCd3Te4", "space_group": "P-4m2", "property": "point defect", "of": {"defect": "Hg on Cd's site", "site": ["Cd", "2f", 0.5, 0.5, 0.2501]}, "method": {"name": "DD-RSH-CAM supercell at one k-point, with the atoms held where r²SCAN+rVV10 left them after a search in PBEsol, and corrected for its size", "program": "VASP 6.6.1, with our DFT code for the band gap and the permittivities, and pydefect 0.10.1 for the correction", "known_error": "This sort of defect wasn't checked systematically, but donors' levels deeper than 0.1 eV were 0.4 eV from measured ones on average, and anion vacancies' 0.2 eV."}, "notes": ["Charges from +2 to −2 were calculated, in a supercell of 48 atoms whose images lie 10.3 Å apart. There, at one mean-value k-point, away from Γ, VASP relaxed 16 defect structures with PBEsol, and then, with r²SCAN+rVV10, the best at each charge that the defect held. A relaxation stops, often at its first step in the second functional, once it is predicted to gain under 4 meV more in the first or 8 meV in the second, and that gain is counted. One that runs out of steps may have up to 50 meV left. The size correction (after Kumagai and Oba) uses a static permittivity of 12.3 to 13.4 by axis. Of two sites it is on the one that is lowest at a charge of 0, by 0.01 eV in PBEsol. Its other charges were started only there, and on another site its levels may differ.", "An electron that might trap itself beside it wasn't sought. Only the nearest neighbours are listed, so longer bonds may be left out.", "The remaining notes are on the crystal's structure and ground state.", "The ground state's two gaps alone don't show whether spin–orbit coupling has inverted the bands.", "Without spin–orbit coupling, a narrow gap in r²SCAN+rVV10 of a compound of Sb, Te, Hg or Tl can be too wide as well as too narrow.", "With spin–orbit coupling a gap in r²SCAN+rVV10 is usually too narrow, unless the bands are inverted, so it needn't be nearer the real one than the gap without."], "structure": {"cell": {"a": 4.611, "c": 13.03}, "sites": [["Hg", "1a", 0, 0, 0], ["Cd", "1d", 0, 0, 0.5], ["Cd", "2f", 0.5, 0.5, 0.2501], ["Te", "2g", 0, 0.5, 0.1256], ["Te", "2g", 0, 0.5, 0.625]], "relaxed_in": "r²SCAN+rVV10", "starting_structure": "a calculated one from the Alexandria database"}, "values": {"host_band_gap_eV": 1.44, "stable_charges": [0], "transition_levels": []}, "ground_state": {"method": "r²SCAN+rVV10", "program": "our DFT code", "energy_above_hull_meV_per_atom": 3, "magnetic_order": "none"}, "notes_on_the_results": {"notes": ["VASP then ran DD-RSH-CAM on one of the defect's structures and on the perfect cell, with the atoms held. Those are the states that were stable in r²SCAN or might become so, and the hybrid hasn't tested any other charge. The valence-band top is the perfect cell's highest level, moved by r²SCAN's step from its k-point to the true top, and the gap of 1.4 eV is DD-RSH-CAM's by our DFT code. These values leave out spin–orbit coupling, which narrows the ground state's gap by 0.25 eV. DD-RSH-CAM's share of exact exchange falls from 100% at short range to 11% at long range, which is the inverse of the crystal's electronic permittivity, and is half way between at 0.4 Å.", "The defect is neutral at every Fermi level, with no level found in the gap. No positive state was found to be stable in the gap. No negative state was found to be stable in the gap.", "Counting from the valence-band top, the study from r²SCAN+rVV10's energies, in HSE06's gap of 1.1 eV, has no level in the gap.", "At a charge of 0, it has 4 Te at 2.82 to 2.84 Å, where Cd had 4 Te at 2.82 Å."]}, "run_times": {"this_property": ["Our DFT code, r²SCAN DFPT permittivity and Born charges with their ground state (8 atoms, 128 k-points, further k-points of its own for the field's response): 31 s on 16 vCPUs (AMD EPYC).", "Our DFT code, RPA@r²SCAN dielectric matrix at one q-point with its ground state (8 atoms, 4 k-points, 1,156 empty bands, 150 eV screening cutoff): 32 s on 16 vCPUs (AMD EPYC).", "Our DFT code, DD-RSH-CAM single point (8 atoms, 50 k-points): 61 s on 16 vCPUs (AMD EPYC).", "Our DFT code, r²SCAN single point, 2 runs (8 atoms): 8 s (32 k-points) and 12 s (128 k-points) on 4 vCPUs (AMD EPYC).", "Our DFT code, r²SCAN single point with band energies, 3 runs (8 atoms): from 11 s (100 k-points, bands at 3 k-points) to 29 s (100 k-points, bands at 63 k-points) on 4 vCPUs (AMD EPYC), summing to 52 s.", "Our DFT code, HSE06 single point (8 atoms, 50 k-points): 45 s on 16 vCPUs (AMD EPYC).", "Our DFT code, r²SCAN DFPT Γ-point phonons, permittivity and Born charges with their ground state (8 atoms, 128 k-points, further k-points of its own for the field's response): 83 s on 16 vCPUs (AMD EPYC).", "pydefect, finite-size charge corrections, 14 runs: 2 to 3 s each on 4 vCPUs, summing to 30 s.", "Its runs, timed or not, include those on the perfect crystal, and the semilocal search for the defect's structures."]}}